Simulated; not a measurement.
{"formula": "NaWO3", "space_group": "Pm-3m", "property": "electron–phonon coupling and superconductivity", "method": {"name": "An attempt at harmonic phonons and their coupling to the electrons by linear response in PBEsol, with spin–orbit coupling", "program": "dft", "known_error": "In our tests on 11 heavy superconductors it gave 0.4 to 3.4 times the measured transition temperatures, and typically 0.8 times."}, "notes": ["It's in PBEsol since we don't run r²SCAN's linear response with spin–orbit coupling."], "values": {"electron_phonon_coupling_lambda": null, "superconducting_temperature_K": null}, "structure": {"cell": {"a": 3.876}, "sites": [["Na", "1a", 0, 0, 0], ["W", "1b", 0.5, 0.5, 0.5], ["O", "3c", 0, 0.5, 0.5]], "relaxed_in": "r²SCAN", "starting_structure": "a calculated one from the Materials Project"}, "ground_state": {"method": "r²SCAN", "program": "dft", "energy_above_hull_meV_per_atom": 4, "magnetic_order": "none"}, "notes_on_the_results": {"notes": ["No value is given. In PBEsol it has an imaginary harmonic phonon, of 7.2i meV at q = (0.5, 0.5, 0) in the reciprocal axes of the cell that is given. The crystal may distort, or be held by its atoms' own motion, or the functional may be wrong. In that phonon, O has 100% of the atoms' mean square displacement. Of the mean square motion between O and its nearest neighbours (W), nearly all is across the bonds. There were 2 runs, in which the phonons' mesh, the k-points and the Fermi surface's mesh stood for supercells of the following widths. At 12, 35 and 101 Å, some phonons came out imaginary between the calculated wavevectors. At 13, 40 and 121 Å, a calculated phonon was imaginary, at 7.2i meV.", "The run wasn't on the structure given, but on the one to which it relaxes again in PBEsol without spin–orbit coupling."]}, "run_times": {"this_property": ["PBEsol single point, 2 runs (5 atoms): 6 s (256 k-points) and 6 s (1,458 k-points) on 4 vCPUs (Intel Xeon).", "PBEsol relaxation (5 atoms, 686 k-points, 5 steps): 8 s on 4 vCPUs (Intel Xeon).", "PBEsol+SOC DFPT electron–phonon coupling with its ground state, Boltzmann resistivity and Eliashberg equations, completed despite an imaginary phonon (5 atoms, 9×9×9 k-mesh, 3×3×3 q-mesh, 26×26×26 fine k- and q-mesh): 12 min on 60 vCPUs (Intel Xeon).", "PBEsol+SOC DFPT electron–phonon coupling with its ground state, Boltzmann resistivity and Eliashberg equations, stopped early after an imaginary phonon (5 atoms, 864 k-points, 32-point q-mesh): 91 s on 60 vCPUs (Intel Xeon).", "Together these used 14 vCPU-hours."]}}